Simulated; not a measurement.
{"formula": "ScF3", "space_group": "Pm-3m", "property": "Bader charges", "method": {"name": "r²SCAN, with Bader's analysis of the density", "program": "our DFT code", "known_error": "In our tests on over 100 crystals, our DFT code's and VASP's mean charges of an element differed by 0.01 e in the median, and by about 0.3 e at most, in perchlorates, where our DFT code's match a calculation with all the electrons."}, "notes": ["A Bader charge is not an oxidation state: in a salt it's usually smaller, and in an alloy it also counts how the atoms share the space.", "Our own script averages the atoms' charges, and gives any maximum of the density on a bond between two like atoms of a non-metal or metalloid to those atoms.", "The remaining notes are on the crystal's structure and ground state.", "The gap of a halide in r²SCAN is typically 25 to 35% too narrow, by our tests."], "structure": {"cell": {"a": 4.03}, "sites": [["Sc", "1a", 0, 0, 0], ["F", "3d", 0.5, 0, 0]], "relaxed_in": "r²SCAN", "starting_structure": "a calculated one from the Materials Project"}, "values": {"mean_charges_e": {"Sc": 2.29, "F": -0.76}, "mean_basin_volumes_Å3": {"Sc": 8.2, "F": 16.8}}, "ground_state": {"method": "r²SCAN", "program": "our DFT code", "energy_above_hull_meV_per_atom": 0, "magnetic_order": "none"}, "notes_on_the_results": {"notes": ["The basins leave out 11% of the cell, where the density is under 0.001 electrons per bohr³.", "The remaining notes are on the crystal's structure and ground state.", "The crystal's relaxation began in space group R32 with 4 atoms in the primitive cell, and ended within 0.03 Å of the higher symmetry of space group Pm-3m."]}, "run_times": {"this_property": ["Our DFT code, r²SCAN single point with Bader charges (4 atoms, 9×9×9 k-mesh): 2 s on 4 vCPUs (AMD EPYC)."]}}